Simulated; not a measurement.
{"material": "PtPb3Bi", "space_group": "P4_2/mnm (136)", "method": "Plane-wave PAW DFT in our DFT code, on a perfect, fully ordered crystal, which may really be disordered, or stable only at another pressure or temperature. The main method, r²SCAN, relaxed it at 0 K within its space group, and searched its primitive cell for a lower electronic or magnetic state. Its Fermi surface is in r²SCAN, PBEsol, LAK (the meta-GGA of Lebeda, Aschebrock and Kümmel), HSE06 and r²SCAN with spin–orbit coupling, all from that structure and any moments, with no further search. Spin–orbit coupling is left out unless it's named. The interpolated bands were cut into sheets at a row of energies, for a thermal mean at 295 K, and Chambers's formula was summed over the electrons' semiclassical orbits on them, without magnetic breakdown. Except in any section on phonons, the scattering isn't calculated. Every state is assumed to have either the same mean free path λ or the same relaxation time, whose size then cancels from the weak-field Hall coefficient. In r²SCAN, PBEsol, LAK, HSE06 and r²SCAN with spin–orbit coupling the sheets are the program's coarser ones, since the run with the usual ones failed. The Hall tensors for assumed scattering in r²SCAN, PBEsol, LAK, HSE06 and r²SCAN with spin–orbit coupling, at 295 K, and any bands' parts of them, come instead from further runs, in which our own code summed the weak-field limit of Chambers's formula over the sheets' triangles, with no orbits. Those sheets were cut at the usual accuracy.", "definitions": "The Hall tensor R is that of E = (R B) × J, and is negative for electrons. Its mean is a third of its trace. The Hall density is 1/|eR|, from that mean, and counts the carriers only for a single round pocket. ρλ is the resistivity times an equal path, and its mean is that of the mean conductivity. The Hall mobility is the size of the mean R over the mean resistivity, so in an anisotropic metal it mixes directions. It's left out where the anisotropy is extreme, or puts it above the mobility for every choice of axes. The ballistic conductance is per area of the named plane. x lies along a, y in the plane of a and b, and z at right angles to both.", "tests": "Our tests, as shares of a Hall tensor's largest component (or of 0.5e-10 m³/C, if that is more), for assumed scattering: in the main method, finer meshes and sheets moved about 4,000 metals' tensors at 0 K by a median 0.3%, about one in 100 by over 10%, and the worst by 56%. Our own sum over the triangles stands in for the orbits where the usual sheets failed, where ρλ differs over tenfold between directions, or where the tensors at 0 and 295 K lie very far apart. In PBEsol, VASP with BoltzTraP2 repeated 131 cells of up to 8 atoms within a median 2.5% for equal paths and 5% for equal times, though a tenth were over about 20% off, and the worst 73%. The finer settings moved the mean transverse magnetoresistance at 100 T nm by a median 0.3% of itself and up to 20%, where it's over 0.001%. HSE06's k-mesh is twice as coarse as the others', and neither it nor the phonons' meshes were tested.", "lab_check": "Our Hall coefficients missed their lab check, which was fixed beforehand for equal paths. In 15 nonmagnetic compounds at room temperature, two of them silicides and none an aluminide, the main method's differed from the measured ones by a median 59%, with one sign wrong, and 5 of 14 elements' signs were wrong too. For equal times the compounds' differed by 57%, with no sign wrong. With the phonons' own scattering they differed by 39%, with no sign wrong, in the 14 that gave a value. Most of the measurements are of films or were read off figures, and three doubtful ones were left out. Other studies of three of our worst misses, which we looked for only afterwards, differ from those used by up to tenfold and lie nearer to ours, so these figures may overstate our errors up to twofold.", "doubts": ["Dispersion may matter to its structure, and was left out, so any weakly bound layers or chains may lie too far apart.", "Some of these results are doubtful; see the notes after them."], "with_the_phonons'_scattering": "Its phonons weren't calculated, so its stability is unchecked too.", "Hall_coefficient_at_295_K_for_assumed_scattering_1e-10_m3_C": {"r²SCAN": {"equal_mean_free_paths": {"field along a": 1.24, "field along c": -2.73, "mean": -0.083}, "equal_relaxation_times": {"field along a": -1.18, "field along c": -2.55, "mean": -1.64}}, "PBEsol": {"equal_mean_free_paths": {"field along a": 1.92, "field along c": -3.37, "mean": 0.158}, "equal_relaxation_times": {"field along a": -0.704, "field along c": -3.35, "mean": -1.58}}, "LAK": {"equal_mean_free_paths": {"field along a": 0.239, "field along c": -1.67, "mean": -0.399}, "equal_relaxation_times": {"field along a": -1.39, "field along c": -2.13, "mean": -1.64}}, "HSE06": {"equal_mean_free_paths": {"field along a": 1.55, "field along c": -4.17, "mean": -0.36}, "equal_relaxation_times": {"field along a": -1.24, "field along c": -3.35, "mean": -1.94}}, "r²SCAN with spin–orbit coupling": {"equal_mean_free_paths": {"field along a": -0.772, "field along c": -4.74, "mean": -2.1}, "equal_relaxation_times": {"field along a": -5.82, "field along c": -16.5, "mean": -9.39}}}, "its_mean_for_equal_paths": {"sign": "The methods disagree on its sign.", "range_across_methods_1e-10_m3_C": 2.26, "as_percent_of_their_mean_size": 360.0, "equal_times_give_the_opposite_sign_in": ["PBEsol"]}, "from_that_mean": {"LAK": {"sign": "as of electrons", "Hall_density_1e22_per_cm3": 15.6, "Hall_density_per_atom": 4.34, "Hall_mobility_for_each_nm_of_path_cm2_V_s": 0.178}, "r²SCAN with spin–orbit coupling": {"sign": "as of electrons", "Hall_density_1e22_per_cm3": 2.98, "Hall_density_per_atom": 0.826, "Hall_mobility_for_each_nm_of_path_cm2_V_s": 0.766}}, "by_band_in_r²SCAN_for_equal_paths": {"about": "The bands near the Fermi level, upwards in energy, but for those with next to no part. Two that a screw axis sticks together on a face of the zone count as one.", "bands": [{"percent_of_the_conductivity": 2.9, "part_of_the_mean_Hall_coefficient_1e-10_m3_C": 1.72}, {"percent_of_the_conductivity": 21.0, "part_of_the_mean_Hall_coefficient_1e-10_m3_C": -0.113}, {"percent_of_the_conductivity": 20.8, "part_of_the_mean_Hall_coefficient_1e-10_m3_C": -0.44}, {"percent_of_the_conductivity": 36.0, "part_of_the_mean_Hall_coefficient_1e-10_m3_C": 5.26}, {"percent_of_the_conductivity": 19.2, "part_of_the_mean_Hall_coefficient_1e-10_m3_C": -6.51}]}, "magnetoresistance": {"about": "The rise of the resistivity in a field, in % and to no finer than 0.001, for equal paths. It depends only on the field times the path. A mean is over fields and currents along x, y and z. These values have no lab check.", "transverse_mean": {"r²SCAN": {"100 T nm": 6.0, "1000 T nm": 100.0}, "PBEsol": {"100 T nm": 6.1, "1000 T nm": 110.0}, "LAK": {"100 T nm": 6.0, "1000 T nm": 100.0}, "HSE06": {"100 T nm": 6.3, "1000 T nm": 110.0}, "r²SCAN with spin–orbit coupling": {"100 T nm": 4.2, "1000 T nm": 84.0}}, "longitudinal_mean": {"r²SCAN": {"100 T nm": 2.7, "1000 T nm": 35.0}, "PBEsol": {"100 T nm": 2.8, "1000 T nm": 34.0}, "LAK": {"100 T nm": 2.9, "1000 T nm": 36.0}, "HSE06": {"100 T nm": 2.7, "1000 T nm": 36.0}, "r²SCAN with spin–orbit coupling": {"100 T nm": 1.7, "1000 T nm": 23.0}}, "in_r²SCAN_at_100_T_nm": {"field along x": {"current along x": 3.6, "current along y": 8.7, "current along z": 1.9}, "field along y": {"current along x": 8.7, "current along y": 3.6, "current along z": 1.9}, "field along z": {"current along x": 7.3, "current along y": 7.3, "current along z": 0.87}}}, "Fermi_surface": {"r²SCAN": {"rho_lambda_1e-16_ohm_m2": {"along a": 29.2, "along c": 14.9, "mean": 22.1}, "mean_speed_1e5_m_s": 6.71, "ballistic_conductance_1e15_S_m2": {"(001)": 0.43, "(100)": 0.284, "(110)": 0.279, "(101)": 0.42, "(111)": 0.408}}, "PBEsol": {"rho_lambda_1e-16_ohm_m2": {"along a": 28.6, "along c": 14.7, "mean": 21.8}, "mean_speed_1e5_m_s": 6.34, "ballistic_conductance_1e15_S_m2": {"(001)": 0.433, "(100)": 0.287, "(110)": 0.284, "(101)": 0.424, "(111)": 0.413}}, "LAK": {"rho_lambda_1e-16_ohm_m2": {"along a": 29.9, "along c": 14.9, "mean": 22.4}, "mean_speed_1e5_m_s": 6.75, "ballistic_conductance_1e15_S_m2": {"(001)": 0.428, "(100)": 0.278, "(110)": 0.274, "(101)": 0.417, "(111)": 0.405}}, "HSE06": {"rho_lambda_1e-16_ohm_m2": {"along a": 29.6, "along c": 14.8, "mean": 22.2}, "mean_speed_1e5_m_s": 7.44, "ballistic_conductance_1e15_S_m2": {"(001)": 0.433, "(100)": 0.282, "(110)": 0.277, "(101)": 0.422, "(111)": 0.41}}, "r²SCAN with spin–orbit coupling": {"rho_lambda_1e-16_ohm_m2": {"along a": 49.1, "along c": 14.5, "mean": 27.4}, "mean_speed_1e5_m_s": 5.46, "ballistic_conductance_1e15_S_m2": {"(001)": 0.405, "(100)": 0.188, "(110)": 0.184, "(101)": 0.39, "(111)": 0.374}}}, "at_0_K": {"Hall_coefficient_1e-10_m3_C": {"r²SCAN": {"equal_mean_free_paths": {"field along a": 0.873, "field along c": -2.25, "mean": -0.169}, "equal_relaxation_times": {"field along a": -0.837, "field along c": -1.43, "mean": -1.03}}}, "largest_change_of_a_component_with_finer_meshes_and_sheets_in_r²SCAN": {"equal_mean_free_paths": {"1e-10_m3_C": 0.026, "percent_of_the_largest_component": 1.2}, "equal_relaxation_times": {"1e-10_m3_C": 0.013, "percent_of_the_largest_component": 0.9}}}, "copper_calculated_likewise": {"Hall_coefficient_at_295_K_1e-10_m3_C": {"with_the_phonons'_scattering": {"r²SCAN": -0.399, "PBEsol": -0.389, "RPBE": -0.477}, "equal_mean_free_paths": {"r²SCAN": -0.357, "PBEsol": -0.358, "LAK": -0.35, "HSE06": -0.375}, "equal_relaxation_times": {"r²SCAN": -0.452, "PBEsol": -0.453, "LAK": -0.444, "HSE06": -0.472}}, "transverse_magnetoresistance_at_100_T_nm_percent": {"r²SCAN": 0.027, "PBEsol": 0.027, "LAK": 0.027, "HSE06": 0.028}}, "structure_in_r²SCAN": {"conventional_cell": {"lengths_A": [11.538, 11.538, 4.1678], "angles_deg": [90.0, 90.0, 90.0]}, "primitive_vectors_A": [[11.538, 0.0, 0.0], [0.0, 11.538, 0.0], [0.0, 0.0, 4.1678]], "fractional_sites": [["Pt", 0.0864, 0.0864, 0.0], ["Pt", 0.9136, 0.9136, 0.0], ["Pt", 0.4136, 0.5864, 0.5], ["Pt", 0.5864, 0.4136, 0.5], ["Pb", 0.3982, 0.3982, 0.0], ["Pb", 0.6018, 0.6018, 0.0], ["Pb", 0.1018, 0.8982, 0.5], ["Pb", 0.8982, 0.1018, 0.5], ["Pb", 0.004, 0.3288, 0.0], ["Pb", 0.996, 0.6712, 0.0], ["Pb", 0.1712, 0.504, 0.5], ["Pb", 0.8288, 0.496, 0.5], ["Pb", 0.496, 0.8288, 0.5], ["Pb", 0.504, 0.1712, 0.5], ["Pb", 0.3288, 0.004, 0.0], ["Pb", 0.6712, 0.996, 0.0], ["Bi", 0.2965, 0.7035, 0.0], ["Bi", 0.7035, 0.2965, 0.0], ["Bi", 0.7965, 0.7965, 0.5], ["Bi", 0.2035, 0.2035, 0.5]]}, "notes_on_the_results": {"doubts": ["In HSE06 the program warned of a possible lower state, with a gap or unpaired spins, though true metals can get that warning too. None was searched for.", "For a field along at least one axis, the Hall coefficient's sign depends on the scattering.", "In r²SCAN its bands' parts of the mean Hall coefficient for equal paths nearly cancel, so unequal scattering could change even its sign.", "In r²SCAN with spin–orbit coupling the Hall tensor's terms change sharply with energy, which our row of energies may not resolve, so at 295 K it may be 10% off or more."]}, "run_times": ["r²SCAN relaxation of the crystal, with a search for lower electronic states, in our DFT code (20 atoms): 748 s on 32 vCPUs (Intel Xeon).", "r²SCAN Fermi sheets at 295 K, with their orbits in a magnetic field, in our DFT code, in which at least one calculation stopped for want of memory: 272 s on 16 vCPUs (Intel Xeon).", "r²SCAN Fermi sheets at 295 K, with their orbits in a magnetic field, in our DFT code (20 atoms): 97 s on 16 vCPUs (AMD EPYC).", "r²SCAN Fermi sheets at 0 K, with their orbits in a magnetic field, in our DFT code, 2 runs (20 atoms): 115 to 149 s each on 16 vCPUs (AMD EPYC, Intel Xeon).", "PBEsol Fermi sheets at 295 K, with their orbits in a magnetic field, in our DFT code, in which at least one calculation stopped for want of memory: 130 s on 16 vCPUs (AMD EPYC).", "PBEsol Fermi sheets at 295 K, with their orbits in a magnetic field, in our DFT code (20 atoms): 114 s on 16 vCPUs (Intel Xeon).", "LAK Fermi sheets at 295 K, with their orbits in a magnetic field, in our DFT code, in which at least one calculation stopped for want of memory: 237 s on 16 vCPUs (Intel Xeon).", "LAK Fermi sheets at 295 K, with their orbits in a magnetic field, in our DFT code (20 atoms): 136 s on 16 vCPUs (AMD EPYC).", "HSE06 Fermi sheets at 295 K, with their orbits in a magnetic field, in our DFT code, in which at least one calculation stopped for want of memory: 552 s on 16 vCPUs (Intel Xeon).", "HSE06 Fermi sheets at 295 K, with their orbits in a magnetic field, in our DFT code (20 atoms): 112 s on 16 vCPUs (Intel Xeon).", "r²SCAN with spin–orbit coupling Fermi sheets at 295 K, with their orbits in a magnetic field, in our DFT code, in which at least one calculation stopped for want of memory: 565 s on 16 vCPUs (Intel Xeon).", "r²SCAN with spin–orbit coupling Fermi sheets at 295 K, with their orbits in a magnetic field, in our DFT code (20 atoms): 413 s on 16 vCPUs (Intel Xeon).", "r²SCAN Fermi sheets at 295 K, for the sum over their triangles, in our DFT code (20 atoms): 649 s on 16 vCPUs (AMD EPYC 9755).", "PBEsol Fermi sheets at 295 K, for the sum over their triangles, in our DFT code, 2 runs (20 atoms): 170 to 427 s each on 16 vCPUs (AMD EPYC).", "LAK Fermi sheets at 295 K, for the sum over their triangles, in our DFT code, 2 runs (20 atoms): 156 to 465 s each on 16 vCPUs (AMD EPYC, Intel Xeon).", "HSE06 Fermi sheets at 295 K, for the sum over their triangles, in our DFT code, 2 runs (20 atoms): 254 to 791 s each on 16 vCPUs (AMD EPYC, Intel Xeon).", "r²SCAN with spin–orbit coupling Fermi sheets at 295 K, for the sum over their triangles, in our DFT code (20 atoms): 506 s on 16 vCPUs (Intel Xeon).", "r²SCAN with spin–orbit coupling Fermi sheets at 295 K, for the sum over their triangles, in our DFT code, in which at least one calculation stopped for want of memory (20 atoms): 1,070 s on 16 vCPUs (Intel Xeon).", "r²SCAN with spin–orbit coupling Fermi sheets at 295 K, for the sum over their triangles, in our DFT code (20 atoms): 1,142 s on 32 vCPUs (AMD EPYC)."]}